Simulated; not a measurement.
{"property": "energy of a planar fault", "host": "GaSb", "host_structure": "zinc-blende", "fault": "shifted antiphase boundary on (1 1 0)", "series": ["The shifted antiphase boundary on (1 1 0) in zinc-blende crystals", "Planar faults in zinc-blende GaSb"], "definition": "The energy is the excess over the perfect crystal, for each unit of the fault's area. The two elements change places across the boundary, and one side is shifted by 1/4[1 -1 2], so that as built no like atoms bond. As it relaxed, its two sides moved 0.3 Å sideways from the ideal structure's.", "method": "r²SCAN, with plane waves and PAW, in a periodic cell of 56 atoms with no vacuum, and two boundaries in its 61 Å. The learned potential PET-MAD relaxed 4 shaken starts, and 4 in cells doubled in the plane. r²SCAN relaxed the ideal structure, the potential's lowest and a shake of the best, with the atoms and the cell's third vector free. No atom was added or removed. The plane waves faded out smoothly about a cutoff of 360 eV, with Gaussian smearing of 0.01 eV, and energies are taken to zero width. It was relaxed on 6×5×1 k-points, and its energy is on 11×8×1. The DFT code's search for lower electronic states ran on each final structure, and included magnetic ones. HSE06, PBEsol and LDA repeated it as single points on r²SCAN's structures, at 300, 300 and 300 eV. The structures were scaled by 0.997 for PBEsol and 0.986 for LDA, which brings the pure host to that functional's own volume. HSE06 took the coarser mesh, and its energies add r²SCAN's change from that to the finer one. TASK gave band edges alone. There is no spin–orbit coupling, and no vibration or temperature. Neighbours are listed out to 3.24 Å, or to 1.22 times the nearest one's distance if that is more.", "known_errors": "Boundaries of this sort haven't been checked against measurements. Cells half as long again moved 14 faults' energies by 1.2 mJ/m² (0.5%) on average, and at most by 9 (2.5%). A search with about three times the starts changed none of 19 boundaries drawn at random.", "fault_energy_mJ_per_m2": {"r2SCAN": 551, "HSE06": 544, "PBEsol": 511, "LDA": 554}, "agreement": "The methods agree on the sign. They span 43, or 8% of their mean size.", "band_edges": {"about": "These are one-electron levels of the repeated cell, with no exciton. Each shift is from the perfect crystal's edge, aligned by the atoms' potentials midway between faults, and a narrowing over the gap means that the bands overlap. r²SCAN looked for the edges at the crystal's valleys and along lines of the plane's zone, and the other functionals took its best k-points, which are in the cell's first two reciprocal vectors. A share is a level's within 4 Å of a fault's middle, where 29% of the atoms lie. A level that the fault binds weakly or repels depends on the faults' spacing. A shift away from the gap comes from the repetition, and a lone fault has none. Against 12 measured falls of an exciton's energy at stacking faults, HSE06's narrowing had a median error of 23% (0.03 eV). It was within 15% for six of seven faults in 4H-SiC and 78% too large for the (4,1) fault, and 31 to 52% too small in GaN, ZnO and GaAs. Other boundaries' levels weren't checked. Cells half as long again moved five narrowings by 0.02 eV (14%) on average, and more than doubled 3C-SiC's, which is polar.", "HSE06": {"perfect_gap_eV": 0.763, "narrowing_eV": 0.102, "last_filled_level": {"shift_eV": 0.13, "share_near_a_fault": 0.84, "k_in_the_plane": [0.0, 0.0]}, "first_empty_level": {"shift_eV": 0.028, "share_near_a_fault": 0.26, "k_in_the_plane": [0.0, 0.0]}}, "r2SCAN": {"perfect_gap_eV": 0.42, "narrowing_eV": 0.092, "last_filled_level": {"shift_eV": 0.128, "share_near_a_fault": 0.83, "k_in_the_plane": [0.0, 0.0]}, "first_empty_level": {"shift_eV": 0.037, "share_near_a_fault": 0.26, "k_in_the_plane": [0.0, 0.0]}}, "TASK": {"perfect_gap_eV": 0.866, "narrowing_eV": 0.116, "last_filled_level": {"shift_eV": 0.143, "share_near_a_fault": 0.83, "k_in_the_plane": [0.0, 0.0]}, "first_empty_level": {"shift_eV": 0.027, "share_near_a_fault": 0.24, "k_in_the_plane": [0.0, 0.0]}}, "agreement_on_the_narrowing": "The methods agree on the sign. They span 0.024, or 23% of their mean size."}, "at_the_fault_r2SCAN": {"energy_for_each_cell_of_the_plane_meV": 915.1, "area_of_that_cell_ang2": 26.59, "on_the_coarser_mesh_mJ_per_m2": 549, "expansion_along_the_normal_ang": 0.39, "nearest_inequivalent_atoms": [{"element": "Sb", "height_ang": -3.49, "neighbours_ang": "1 Ga at 2.618, 2 Ga at 2.631, 1 Ga at 2.650", "bader_charge_e": -0.37}, {"element": "Ga", "height_ang": -3.46, "neighbours_ang": "2 Sb at 2.631, 1 Sb at 2.648, 1 Sb at 2.658", "bader_charge_e": 0.38}, {"element": "Ga", "height_ang": -1.44, "neighbours_ang": "1 Sb at 2.618, 2 Sb at 2.652, 1 Sb at 2.747", "bader_charge_e": 0.37}, {"element": "Sb", "height_ang": -1.28, "neighbours_ang": "3 Ga at 2.651, 1 Ga at 2.747", "bader_charge_e": -0.4}]}, "starts_on_the_coarser_mesh_r2SCAN": [{"start": "the ideal structure", "atoms": 56, "energy_mJ_per_m2": 550, "sideways_move_from_the_ideal_ang": 0.31, "ended": "as the one given"}, {"start": "the potential's lowest", "atoms": 56, "energy_mJ_per_m2": 550, "sideways_move_from_the_ideal_ang": 0.31}, {"start": "a shake of the best", "atoms": 56, "energy_mJ_per_m2": 550, "sideways_move_from_the_ideal_ang": 0.3}], "perfect_crystal_r2SCAN": {"space_group": "F-43m (216)", "unstrained_cell_to_which_the_indices_refer": {"a_ang": 6.132, "b_ang": 6.132, "c_ang": 6.132, "alpha": 90.0, "beta": 90.0, "gamma": 90.0}, "bulk_modulus_at_fixed_shape_and_sites_GPa": 54, "unstrained_gap_eV": 0.42, "atoms": [{"element": "Ga", "neighbours_ang": "4 Sb at 2.655", "bader_charge_e": 0.38}, {"element": "Sb", "neighbours_ang": "4 Ga at 2.655", "bader_charge_e": -0.38}]}, "structure_r2SCAN": {"space_group": "Pnma (62)", "cell_ang": [[4.336, 0.0, 0.0], [0.0, 6.132, 0.0], [0.0, 0.0, 61.488]], "atoms_ang": ["Ga 2.168 3.221 0.691", "Sb 0.000 4.753 0.697", "Ga 0.000 0.155 2.865", "Sb 2.168 1.687 2.859", "Ga 2.168 3.222 5.024", "Sb 0.000 4.754 5.034", "Ga 0.000 0.154 7.206", "Sb 2.168 1.685 7.189", "Ga 2.168 3.226 9.347", "Sb 0.000 4.749 9.375", "Ga 0.000 0.178 11.526", "Sb 2.168 1.668 11.491", "Ga 2.168 3.291 13.545", "Sb 0.000 4.810 13.707", "Sb 2.168 2.856 16.258", "Ga 0.000 4.375 16.419", "Sb 0.000 -0.135 18.474", "Ga 2.168 1.355 18.439", "Sb 2.168 2.917 20.590", "Ga 0.000 4.440 20.617", "Sb 0.000 -0.152 22.776", "Ga 2.168 1.379 22.759", "Sb 2.168 2.912 24.930", "Ga 0.000 4.444 24.940", "Sb 0.000 -0.154 27.106", "Ga 2.168 1.378 27.099", "Sb 2.168 2.913 29.268", "Ga 0.000 4.445 29.273", "Sb 0.000 -0.153 31.441", "Ga 2.168 1.379 31.435", "Sb 2.168 2.913 33.603", "Ga 0.000 4.445 33.609", "Sb 0.000 -0.154 35.778", "Ga 2.168 1.378 35.768", "Sb 2.168 2.914 37.933", "Ga 0.000 4.445 37.950", "Sb 0.000 -0.150 40.119", "Ga 2.168 1.373 40.091", "Sb 2.168 2.931 42.235", "Ga 0.000 4.421 42.270", "Sb 0.000 -0.210 44.451", "Ga 2.168 1.309 44.289", "Ga 0.000 0.225 47.163", "Sb 2.168 1.743 47.001", "Ga 2.168 3.244 49.183", "Sb 0.000 4.735 49.218", "Ga 0.000 0.160 51.361", "Sb 2.168 1.683 51.334", "Ga 2.168 3.221 53.503", "Sb 0.000 4.752 53.520", "Ga 0.000 0.155 55.684", "Sb 2.168 1.687 55.674", "Ga 2.168 3.221 57.843", "Sb 0.000 4.753 57.850", "Ga 0.000 0.155 60.017", "Sb 2.168 1.687 60.012"]}, "run_times": ["r²SCAN relaxation of the perfect crystal, in the DFT code (2 atoms): 9 s on 8 vCPUs (AMD EPYC).", "a search of a boundary's structures on the learned potential PET-MAD (56 atoms): 69 s on 16 vCPUs (AMD EPYC).", "r²SCAN relaxation of a fault, with single points of it and of the perfect crystal, in the DFT code (56 atoms): 1,674 s on 16 vCPUs (Intel Xeon).", "HSE06 single points on r²SCAN's structures, in the DFT code (56 atoms): 797 s on 16 vCPUs (AMD EPYC).", "PBEsol search for the perfect crystal's volume, in the DFT code (2 atoms): 5 s on 8 vCPUs (AMD EPYC).", "PBEsol single points on r²SCAN's structures, in the DFT code (56 atoms): 550 s on 16 vCPUs (Intel Xeon).", "LDA search for the perfect crystal's volume, in the DFT code (2 atoms): 4 s on 8 vCPUs (AMD EPYC).", "LDA single points on r²SCAN's structures, in the DFT code (56 atoms): 428 s on 16 vCPUs (Intel Xeon).", "TASK single points on r²SCAN's structures, in the DFT code (56 atoms): 413 s on 16 vCPUs (AMD EPYC)."]}